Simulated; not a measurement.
{"formula": "BaInGaF6", "space_group": "P3m1", "property": "refractive index and optical absorption", "method": {"name": "r²SCAN by independent particles, moved to HSE06's gap, without excitons, local fields, phonons or spin–orbit coupling", "program": "dft", "known_error": "In our tests on 54 crystals with direct gaps over 1.2 eV, it missed the refractive index measured below the gap by 3% on average, while Abbe numbers were about a quarter too high, and absorption near the edge was often only half the measured."}, "notes": ["The onsets rest on HSE06's gap, which is too narrow in such halides, and leave out excitons, which lower a real edge and so take back part of that error. In our tests on five, that gap lay from 1.5 eV under the measured edge of absorption to 0.3 above it.", "The remaining notes are on the crystal's structure and ground state.", "The gap of a halide in r²SCAN is typically 25 to 35% too narrow, by our tests."], "structure": {"cell": {"a": 5.736, "c": 4.709}, "sites": [["Ba", "1a", 0, 0, 0], ["In", "1b", "1/3", "2/3", 0.4682], ["Ga", "1c", "2/3", "1/3", 0.6732], ["F", "3d", 0.5093, 0.4907, 0.9032], ["F", "3d", 0.8302, 0.1698, 0.4653]], "relaxed_in": "r²SCAN", "starting_structure": "a calculated one from the Alexandria database"}, "values": {"refractive_index_at_long_wavelengths": 1.72, "electronic_permittivity": 2.95, "refractive_index_at_589_nm": 1.75, "refractive_index_at_589_nm_by_polarisation": {"across c": 1.77, "along c": 1.73}, "birefringence_at_long_wavelengths": 0.029, "birefringence_at_589_nm": 0.033, "abbe_number": 28, "onset_of_direct_absorption_at_1_per_μm_eV": 5.13, "onset_above_band_gap_eV": 0.32, "onset_of_direct_absorption_at_10_per_μm_eV": 5.16, "direct_absorption_at_589_nm_per_μm": 0, "efficiency_of_an_ideal_solar_cell_0.5_μm_thick_by_direct_absorption_percent": 0.0}, "ground_state": {"method": "r²SCAN", "program": "dft", "energy_above_hull_meV_per_atom": 43, "magnetic_order": "none"}, "notes_on_the_results": {"notes": ["Every transition is moved up by 0.67 eV, which makes the least direct gap 5.13 eV, as in HSE06. The band gap in HSE06 is 4.81 eV, and without phonons nothing is absorbed between the two.", "The transition across r²SCAN's least direct gap, at M, is allowed: its Kane energy 2|p|²/m is 3.78 eV, as a mean over polarisations (5.7 across c and 0.01 along c).", "Some polarisation reaches 1 per μm at 5.13 eV, and at 5.41 eV all of them do, a spread of 0.28 eV. By axis, it is first reached at 5.13 eV across c and 5.41 eV along c.", "Up to 12 eV, the mean ε₂, smoothed, has peaks of 5.1 at 5.6 eV, 3.3 at 6.2 eV, 2.5 at 9.2 eV and 2.1 at 11.7 eV."]}, "run_times": {"this_property": ["HSE06 single point (9 atoms, 48 k-points): 9 s on 16 vCPUs (AMD EPYC).", "r²SCAN single point with independent-particle optics, 2 runs (9 atoms, 150 k-points): 12 s (1 k-point for the optics, 22 empty bands) and 7.5 min (34 empty bands) on 4 vCPUs (AMD EPYC).", "Together these used 33 vCPU-minutes."]}}